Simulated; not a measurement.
{"formula": "Si", "space_group": "Fd-3m", "property": "surface energy and band edges", "of": {"face": "(1 1 0)", "termination": "Si, with Si at 1.93 Å beneath it as cut"}, "method": {"name": "r²SCAN on a slab, with HSE06 for the band edges that are marked so", "program": "dft", "known_error": "In our tests on ten faces, ionisation energies were on average 0.4 eV off in HSE06 and 0.8 in r²SCAN, and up to 1.1 and 1.7 too low (MgO), and seven faces' affinities 0.3 and 0.4 eV off on average, and up to 0.9 and 1.2; the surface energy is untested."}, "notes": ["The band edges given are the crystal's own.", "Broken Si–Si bonds may be left dangling, and a face that rebonds can have a far lower energy and other band edges.", "The surface stress is rough: in our test on one face of a metal, it went from 0.8 to 1.9 N/m with the mesh and the thickness.", "The cut breaks 9.5 Si–Si (2.36 Å) bonds per nm², for the two new faces together.", "The slab is bare and stoichiometric. A learned potential (PET-OMat) chose its cut and starting positions, from which r²SCAN relaxed it, with its middle held. A reconstruction may have been missed."], "caution": "Some of these results are doubtful; see the notes after them.", "values": {"surface_energy_J_per_m2": 1.73, "ionisation_energy_eV": 5.29, "electron_affinity_eV": 4.51, "ionisation_energy_hse06_eV": 5.48, "electron_affinity_hse06_eV": 4.34, "work_function_eV": 5.19, "gap_at_face_eV": 0.0, "tensile_surface_stress_averaged_over_directions_N_per_m": 0.2, "outer_atoms_move_out_from_slab_middle_A": {"Si": {"least": -0.52, "greatest": 0.18}}}, "measured": ["The measured ionisation energy is 5.27 eV, on the (001) face, for the 2×1 reconstructed surface, by photoelectron spectroscopy, on a single crystal (Cheng et al., Nanomaterials, 2022).", "The measured ionisation energy is 5.15 eV, for a (111) surface cleaved in vacuum, from the photoelectric threshold, on a single crystal (Allen and Gobeli, Physical Review, 1962).", "A measured value depends on the face, and on how clean and flat the surface was.", "Measured on Si (cubic, Fd-3m): electron affinity 4.05 eV.", "Measured on Si (diamond, Fd-3m): electron affinity 4.05 eV (300 K).", "Measured: ionisation energy 5.3 eV (single crystal, (110) face, clean reconstructed surface).", "Measured: surface energy 1.81 J/m² (single crystal, (110) face, double cantilever beam).", "Measured: work function 4.7 eV (single crystal, (110) face, clean reconstructed surface)."], "structure": {"origin_choice": 2, "cell": {"a": 5.444}, "sites": [["Si", "8a", 0.125, 0.125, 0.125]], "relaxed_in": "r²SCAN", "starting_structure": "a measured one from the Crystallography Open Database", "slab": {"atoms": 22, "thickness_A": 21.2, "surface_cell": {"a": 3.85, "b": 5.44, "gamma": 90.0}}}, "ground_state": {"method": "r²SCAN", "program": "dft", "energy_above_hull_meV_per_atom": 0, "magnetic_order": "none"}, "notes_on_the_results": {"notes": ["The face has states of its own at the Fermi level. Moments or a larger reconstruction could open a gap and lower the energy.", "HSE06 was run on a mesh that is coarse for a slab with no gap, so its band edges are less sure.", "The remaining notes are on the crystal's structure and ground state.", "At its size, the gap in r²SCAN is typically 20 to 40% too narrow, by our tests, and can be under half the real one."]}, "run_times": {"this_property": ["The learned potential PET-OMat, screening and relaxations of candidate slabs, 3 runs (at most 128 atoms): from 18 s (1 face) to 69 s (7 faces) on 16 vCPUs (AMD EPYC), summing to 2.0 min.", "r²SCAN relaxation in a fixed cell (24 atoms, 18 k-points, cell with vacuum, 4 steps): 4 s on one H100 GPU.", "r²SCAN relaxation in a fixed cell, 4 runs (cell with vacuum): from 10 s (14 atoms, 100 k-points, 2 steps) to 68 s (22 atoms, 70 k-points, 4 steps) on 16 vCPUs, summing to 2.4 min.", "r²SCAN relaxation in a fixed cell, 3 runs (cell with vacuum): from 13 s (10 atoms, 36 k-points, 4 steps) to 28 s (16 atoms, 30 k-points, 3 steps) on 4 vCPUs, summing to 60 s.", "r²SCAN single point, 8 runs: from 4 s (4 atoms, 416 k-points) to 25 s (24 atoms, 32 k-points, cell with vacuum) on 4 vCPUs, summing to 1.8 min.", "r²SCAN single point, 4 runs (cell with vacuum): from 8 s (14 atoms, 225 k-points) to 26 s (22 atoms, 150 k-points) on 16 vCPUs, summing to 69 s.", "r²SCAN single point with band energies (32 atoms, 32 k-points, bands at 26 k-points, cell with vacuum): 41 s on 16 vCPUs (AMD EPYC).", "r²SCAN single point with band energies, 2 runs (2 atoms, bands at 1 k-point): 1 s (7×7×7 k-mesh) and 1 s (432 k-points) on 4 vCPUs (AMD EPYC).", "HSE06 single point with band energies (2 atoms, 7×7×7 k-mesh, bands at 2 k-points): 4 s on 16 vCPUs (Intel Xeon).", "HSE06 single point, 3 runs (cell with vacuum): from 20 s (10 atoms, 36 k-points) to 2.3 min (24 atoms, 15 k-points) on 16 vCPUs, summing to 4.5 min.", "Together these used 3.1 vCPU-hours and 4 s of an H100.", "These runs were for 3 cuts of its faces together."]}}